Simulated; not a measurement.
{"formula": "La2ZrZn", "space_group": "P4mm", "property": "magnetic moments under pressure", "method": {"name": "r²SCAN, from cells of slightly less and more volume with the shape and atoms relaxed, at 0 K", "program": "dft", "known_error": "In our tests of r²SCAN on three strongly magnetic metals, the net moment's fall with pressure was within 12% of the measured one in two of them, but three times too small in YFe₂, and in 29 crystals whose d ln m/d ln V was 1 or more, another meta-GGA found no magnetic order in half, and typically differed by a factor of two in the rest."}, "caution": "Some of these results are doubtful; see the notes after them.", "structure": {"cell": {"a": 3.558, "c": 8.585}, "sites": [["La", "1a", 0, 0, 0], ["La", "1b", 0.5, 0.5, 0.3234], ["Zr", "1a", 0, 0, 0.5978], ["Zn", "1b", 0.5, 0.5, 0.7569]], "relaxed_in": "r²SCAN", "starting_structure": "a calculated one from the Alexandria database"}, "values": {"log_moment_slope_with_log_volume": null, "hydrostatic_bulk_modulus_GPa": 32.5}, "ground_state": {"method": "r²SCAN", "program": "dft", "energy_above_hull_meV_per_atom": 106, "magnetic_order": "antiferromagnetic"}, "notes_on_the_results": {"notes": ["With 2% less and more volume (steps of 0.02 in ln V), and the shape and atoms relaxed, in the same magnetic order, the pressure changes by +0.61 and −0.69 GPa, which is a bulk modulus of 32.5 GPa. Each 1% of volume changes a by 0.31% and c by 0.37%.", "The integral of the spin density's size, which is 0.39 μB per atom, changes by −16.22% when squeezed and by +9.06% when stretched. Those make no single slope, as where the spin state changes. The squeezed side alone gives a d ln m/d ln V of 8.11 and the stretched side 4.53, and neither counts as a result.", "The remaining notes are on the crystal's structure and ground state.", "DFT often gives a metal weak moments that the real one lacks, so this one's may not be real."]}, "run_times": {"this_property": ["r²SCAN relaxation in a fixed cell, 7 runs (8 atoms, 392 k-points, spin-polarised): from 18 s (3 steps) to 69 s (4 steps) on 16 vCPUs, summing to 4.7 min."]}}